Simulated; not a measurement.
{"material": "HfS₂ on MoS₂", "family": "stacked monolayers of transition-metal dichalcogenides", "design": {"first": "MoS2", "second": "HfS2"}, "what": "The band offsets of one monolayer on another. The barrier for an electron is the second sheet's conduction edge less the first's, and for a hole the first's valence edge less the second's. Where a sheet's two faces are of different elements, the one named last faces the other sheet. A polar sheet's free structure may be given either way up. No sheet's stability was tested. Structures are Cartesian, in Å.", "method": "Each free sheet is relaxed in r²SCAN+rVV10 within its structure type, after a rough relaxation in PBEsol. Its band edges against the vacuum are HSE06's, with r²SCAN's shift by spin–orbit coupling. A slightly strained common cell, relaxed in r²SCAN+rVV10, adds the dipole that joining makes. It stands for a twisted or incommensurate stack, on which the spacing and binding depend. The sheets' mixing of states and screening of each other are left out, as are excitons, and an alloy is one ordered cell. All is in VASP, without spin polarisation.", "check_against_measurements": {"summary": "Five measured barriers for electrons, all between dichalcogenides of Mo, W or Pt, were missed by 0.07 eV on average, and the difference between two that share a sheet by 0.13 eV, against 0.29 for predicting no change. Three are differences of excitons' energies that neglect their binding, so are probably too small (Baranowski 2017, Catanzaro 2023, Zhao 2024), one is converted from a valence offset (Li 2021, with Goryca 2019's gaps), and the only one from tunnelling spectra was missed by 0.26 eV (Zhang 2025). No polar sheet, no sheet of Zr, Hf or Pd, and no gap or binding energy was checked.", "properties": {"barrier for electrons": {"bar": "missed, with only five measured junctions and four independent changes, where it asks for six of each (their error in a change was 0.13 eV, against 0.29 for predicting none)", "least_change_taken_as_resolved": "0.3 eV"}}, "failed": {"barrier for holes": "an error in a change of 1.12 eV, against a bar of 0.35 and 1.07 for predicting no change, mostly through three doubtful measurements among nine"}}, "first": {"name": "MoS2", "formula": "MoS2", "structure_type": "trigonal prisms, like MoS₂", "edges_against_the_facing_vacuum_eV": {"r2SCAN": {"valence": -6.111, "conduction": -4.344}, "HSE06": {"valence": -6.361, "conduction": -4.207}, "HSE06_with_spin_orbit_shift": {"valence": -6.286, "conduction": -4.212}}, "edges_in_this_cell's_zone": ["K", "K"], "gap_eV": 2.074, "least_direct_gap_eV": 2.074, "vacuum_rise_from_far_to_facing_side_eV": 0.0, "before_relaxing": {"symbols": ["S", "Mo", "S"], "cell": [[3.1571, 0.0, 0.0], [-1.57855, 2.734129, 0.0], [0.0, 0.0, 17.153204]], "positions": [[-0.0, 1.822753, 7.0], [0.0, 0.0, 8.576602], [-0.0, 1.822753, 10.153204]]}, "relaxed": {"symbols": ["S", "Mo", "S"], "cell": [[3.174149, 0.0, 0.0], [-1.587075, 2.748894, 0.0], [0.0, 0.0, 17.111484]], "positions": [[-0.0, 1.832596, 7.0], [-0.0, 0.0, 8.555742], [-0.0, 1.832596, 10.111484]]}}, "second": {"name": "HfS2", "formula": "HfS2", "structure_type": "octahedra, like CdI₂", "edges_against_the_facing_vacuum_eV": {"r2SCAN": {"valence": -6.692, "conduction": -5.065}, "HSE06": {"valence": -6.999, "conduction": -4.911}, "HSE06_with_spin_orbit_shift": {"valence": -6.925, "conduction": -4.918}}, "edges_in_this_cell's_zone": ["Γ", "M"], "gap_eV": 2.007, "least_direct_gap_eV": 2.883, "vacuum_rise_from_far_to_facing_side_eV": 0.0, "before_relaxing": {"symbols": ["S", "Hf", "S"], "cell": [[3.6465, 0.0, 0.0], [-1.82325, 3.157962, 0.0], [0.0, 0.0, 16.877623]], "positions": [[-0.0, 2.105308, 7.0], [0.0, 0.0, 8.438812], [1.82325, 1.052654, 9.877623]]}, "relaxed": {"symbols": ["S", "Hf", "S"], "cell": [[3.628752, 0.0, 0.0], [-1.814376, 3.142591, 0.0], [0.0, 0.0, 16.875097]], "positions": [[-0.0, 2.095061, 7.0], [-0.0, 0.0, 8.437548], [1.814376, 1.04753, 9.875097]]}}, "alignment": "type II, with electrons in HfS₂ and holes in MoS₂, 1.38 eV apart", "barriers_from_first_into_second_eV": {"electron": -0.696, "hole": 0.63}, "stack": {"principal_strains": [[-0.005, -0.005], [0.005, 0.005]], "spacing_A": 3.366, "rigid_binding_meV_per_A2": 15.71, "rise_of_second_sheet_by_the_dipole_eV": 0.009, "before_relaxing": {"symbols": ["S", "Mo", "S", "S", "Mo", "S", "S", "Mo", "S", "S", "Mo", "S", "S", "Hf", "S", "S", "Hf", "S", "S", "Hf", "S"], "cell": [[6.316819, 0.0, 0.0], [-3.15841, 5.470526, 0.0], [0.0, 0.0, 23.388581]], "positions": [[0.0, 1.823509, 7.0], [0.0, 0.0, 8.555742], [0.0, 1.823509, 10.111484], [-1.579205, 4.558772, 7.0], [-1.579205, 2.735263, 8.555742], [-1.579205, 4.558772, 10.111484], [3.15841, 1.823509, 7.0], [3.15841, 0.0, 8.555742], [3.15841, 1.823509, 10.111484], [1.579204, 4.558772, 7.0], [1.579204, 2.735263, 8.555742], [1.579204, 4.558772, 10.111484], [2.415606, 0.17, 16.388581], [3.468409, 1.993509, 14.951033], [1.362803, 1.993509, 13.513484], [-0.742804, 1.993508, 16.388581], [0.309999, 3.817017, 14.951033], [-1.795607, 3.817018, 13.513484], [2.415606, 3.817017, 16.388581], [0.31, 0.17, 14.951033], [4.521213, 0.17, 13.513484]]}, "relaxed": {"symbols": ["S", "Mo", "S", "S", "Mo", "S", "S", "Mo", "S", "S", "Mo", "S", "S", "Hf", "S", "S", "Hf", "S", "S", "Hf", "S"], "cell": [[6.316819, 0.0, 0.0], [-3.15841, 5.470526, 0.0], [0.0, 0.0, 23.350871]], "positions": [[-3e-06, 1.823488, 7.000516], [-0.000206, 0.000241, 8.560587], [-0.002103, 1.823845, 10.123542], [-1.578947, 4.559018, 7.0], [-1.57933, 2.735785, 8.560851], [-1.577647, 4.562009, 10.117856], [3.158696, 1.823523, 7.0006], [3.159615, 0.000454, 8.56057], [3.159252, 1.823934, 10.124886], [1.579496, 4.558616, 7.000278], [1.579269, 2.734185, 8.561063], [1.580083, 4.554856, 10.121032], [2.415359, 0.17006, 16.350392], [3.468787, 1.99369, 14.919514], [1.362749, 1.994008, 13.486217], [-0.742425, 1.993401, 16.350871], [0.309849, 3.816607, 14.919065], [-1.797058, 3.814264, 13.490741], [2.414895, 3.817129, 16.350599], [0.309831, 0.170018, 14.918518], [4.52029, 0.172098, 13.487793]]}}, "run_times": ["r²SCAN+rVV10 relaxation of a free sheet in VASP, on 10×10 k-points (3 atoms): 214 s on 16 vCPUs (AMD EPYC).", "r²SCAN and HSE06 bands of a free sheet in VASP, on 18×18 k-points, 2 runs (3 atoms): 206 to 207 s each on 16 vCPUs (AMD EPYC, Intel Xeon).", "r²SCAN bands of a free sheet with spin–orbit coupling in VASP, on 36×36 k-points, 2 runs (3 atoms): 238 to 525 s each on 16 vCPUs (AMD EPYC).", "r²SCAN+rVV10 relaxation of a free sheet in VASP, on 9×9 k-points (3 atoms): 265 s on 16 vCPUs (Intel Xeon).", "r²SCAN+rVV10 search for the stack's spacing in VASP, on 4×4 k-points (21 atoms): 457 s on 16 vCPUs (AMD EPYC).", "r²SCAN+rVV10 relaxation of the stack in VASP, on 4×4 k-points (21 atoms): 780 s on 16 vCPUs (AMD EPYC).", "r²SCAN+rVV10 energy and dipole of the stack in VASP, on 4×4 k-points (21 atoms): 319 s on 16 vCPUs (AMD EPYC).", "r²SCAN+rVV10 energy and dipole of the stack's lower sheet in VASP, on 4×4 k-points (12 atoms): 446 s on 16 vCPUs (AMD EPYC).", "r²SCAN+rVV10 energy and dipole of the stack's upper sheet in VASP, on 4×4 k-points (9 atoms): 287 s on 16 vCPUs (AMD EPYC)."]}